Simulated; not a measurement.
{"formula": "CsPtAtO6", "space_group": "P312", "property": "spin–orbit splittings at the band edges", "method": {"name": "r²SCAN with spin–orbit coupling", "program": "dft", "known_error": "In our tests on 11 semiconductors with no atom heavier than tellurium, r²SCAN's split-off energies were typically 5% under the measured ones (in Carrier and Wei, arXiv:cond-mat/0403409), while its gaps are usually too narrow, and its spin splittings have had only one test against measurement (Sakano et al., arXiv:1205.3005)."}, "notes": ["The bands, and so the gap, were made self-consistent with spin–orbit coupling, with no atom moved.", "Coordinates of k are in the reciprocal axes of the conventional cell.", "The remaining notes are on the crystal's structure and ground state.", "Nearly all the compounds of At from which the hull is built are copies of like elements' compounds, so a missing competing phase is likelier than usual.", "Spin–orbit coupling, left out unless a result names it, is strong in At. In our r²SCAN tests it raised four astatides' formation energies by 0.2 eV per At atom, lowered KAtF₄'s by as much, and narrowed the astatides' gaps by up to 0.9 eV.", "In our tests on compounds of Rh, Ir, Pd, Pt or Au with oxygen or a halogen, the gap in r²SCAN was typically 30 to 50% narrower than HSE06's, which may itself be too wide.", "With spin–orbit coupling a gap in r²SCAN is usually too narrow, so it needn't be nearer the real one than the gap without."], "structure": {"cell": {"a": 5.346, "c": 6.842}, "sites": [["Cs", "1a", 0, 0, 0], ["Pt", "1d", "1/3", "2/3", 0.5], ["At", "1f", "2/3", "1/3", 0.5], ["O", "6l", 0.0095, 0.3726, 0.661]], "relaxed_in": "r²SCAN", "starting_structure": "a guess, made by putting other elements into another crystal's structure, with its cell estimated from like compounds, by learned potentials and a fit to DFT's volumes"}, "values": {"r²SCAN_gap_without_the_coupling_eV": 1.17, "r²SCAN_gap_with_the_coupling_eV": 1.02, "valence_top_at": "near k = (0.58, −0.17, 0.23)", "conduction_bottom_at": "near k = (0.33, 0.33, 0.18)", "valence_spin_splitting_meV": 140, "conduction_spin_splitting_meV": 260}, "ground_state": {"method": "r²SCAN", "program": "dft", "energy_above_hull_meV_per_atom": 73, "magnetic_order": "none"}, "notes_on_the_results": {"notes": ["Without the coupling, neither edge is a threefold level that lies clear of the other bands, so no split-off energy is given.", "Spins at the valence edge: the band's two branches lie 144 meV apart. The edge is a valley away from the k-points at which time reversal makes them meet, so it has no linear coefficient. Of such points the band comes nearest to the edge at M, 35 meV lower, near which its branches part by 2αk, with α of 0.35 eV Å roughly along [0 1 0], 0.14 along [2 1 0], and 0.10 at right angles to both.", "Spins at the conduction edge: the band's two branches lie 258 meV apart, with their spins along [0 0 1]. The edge is a valley away from the k-points at which time reversal makes them meet, so it has no linear coefficient. Of such points the band comes nearest to the edge at Γ, 102 meV higher, near which its branches part by 2αk, with α of 0.26 eV Å across [0 0 1] and next to nothing along it."]}, "run_times": {"this_property": ["r²SCAN+SOC single point with band energies (9 atoms, 81 k-points, with a search for the band edges over many further k-points): 2.0 min on 16 vCPUs (Intel Xeon)."]}}